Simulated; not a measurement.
{"film": "amorphous WO₃", "guest": "Ni", "charge": "+2", "method": "Plane-wave PAW DFT in our DFT code, at Γ, in fixed periodic cells with one added atom of the guest. Many starts were proposed by a learned potential, and r²SCAN found every structure here, with a cutoff of 330 eV, coarse grids and a held total spin. Energies are single points at those structures, with a free spin and the program's search for lower electronic states, in r²SCAN, r²SCAN+rVV10 and PBEsol at 570 eV, and in HSE06 and DD-PBE0 at 510 eV. (The cutoffs are smooth, and the program's warnings quote their upper ends, 10% higher.) Another method may prefer another site, spin or path than r²SCAN's. DD-PBE0 is PBE0 with 1/ε∞ of exact exchange, here 0.29. A full shell with a wide gap was tested for a magnetic state only in r²SCAN. There is no spin–orbit coupling, and no thermal or zero-point term. A cell's highest filled and lowest empty Kohn–Sham levels are given where they lie at the guest, shifted for its images, which can put them outside the gap.", "cells": "The film is modelled by 6 periodic cells, with no surface, which were chosen from 7 for a low energy and a wide gap. First the learned potential PET-MAD-S 1.6 quenched them from the melt at a median rate of about 70 K/ps, with springs to keep hot anions from pairing. r²SCAN, in an earlier build of our DFT code, then aged each by keeping whichever of over 100 local disturbances lowered it, and r²SCAN+rVV10 relaxed it to zero stress. The cells that are wide enough to use are open ones, with large voids and many terminal O. This record uses 2 of them.", "check_against_measurements": "This film and charge haven't been checked. In the method's main check, which it missed, singly charged ions' barriers in SiO₂ and As₂Se₃ were about a quarter too low. Six looser comparisons were from 56% too low to 31% too high, and four disputed or doubtful measurements were missed by factors of 2 to 9.", "known_errors": "Cells' barriers scatter by a median 21% of their mean. A missed chain leaves a barrier too high, and a missed site too low. Searched twice as hard from another seed, 11 barriers under 2.8 eV moved by a mean of 7% (37% at worst). Higher ones are usually too high: 11 moved by a mean of 12% (39% at worst), mostly downwards. The RPA, at r²SCAN's structures, differed from 113 full shells' barriers by a mean of 4%, and VASP's r²SCAN from 14 barriers by 1%. In cells four times as large, 9 barriers at charge +1 moved by a mean of 1.4%, and 3 other saddles weren't found again. Real films have rarer and deeper traps, and other defects, than a few small cells do.", "film_alone": {"atoms_in_a_cell": {"O": 81, "W": 27}, "density_g_per_cm3": 5.0, "gap_at_Γ_eV": {"r²SCAN": 2.71, "r²SCAN+rVV10": 2.71, "PBEsol": 2.35, "HSE06": 3.7, "DD-PBE0": 4.81}}, "definitions": "A cell's barrier is the highest top on the lowest chain of hops found that takes the guest from its lowest site to a site at least 10 Å away, and counts from the lowest site. The search, in r²SCAN, pulled the guest from the low sites in many directions, ran elastic bands between some of them, converged the saddles that mattered, and relaxed to both sides of each. The other methods were run only at the first site and r²SCAN's one or two highest tops, so they can miss their own highest. It's that atom's own barrier, with no field and no other defect. The charge is the whole cell's, and the barrier has no correction for its images. The film's strain energy is that of its atoms as they stand, with the guest taken away, over the untouched film. Its lasting change compares the last site with the first, each emptied and relaxed. Two of the film's atoms count as bonded up to 0.33 Å over their covalent radii's sum, unless both are Si, Ge, B or P and they share two or more N, O or C neighbours. A bond is listed as broken or made only if their distance also changes by over 0.5 Å, and a metal's contacts with metals, Si or Ge aren't listed.", "this_charge's_mean_energy_over_the_stablest_at_mid-gap_eV": {"r²SCAN": 0.0, "HSE06": 0.0}, "methods_spread_percent_of_r²SCAN's": 6, "methods_agree_on_the_cells'_order": true, "by_cell": {"cell 1": {"search": "6 paths that a learned potential proposed, 612 pulls and 18 bands met 260 sites and 68 converged saddles, in 29,600 force calls, of which the last 4,205 gained little or nothing. It had gone on from a lower site that was found after it first ended.", "r²SCAN": {"lowest_site": {"film's_bonds_changed": {"broken": {"W–O": 13}, "made": {"W–O": 10}}, "neighbours_Å": "O 1.87, O 1.91, O 1.96, O 1.97", "guest's_Bader_charge_e": 1.45, "cell's_moment_μB": 2.0, "guest's_Hirshfeld_moment_μB": 1.74, "highest_filled_level": {"over_the_film's_valence_edge_eV": 0.61, "share_on_the_guest": 0.61}, "film's_strain_energy_eV": 1.7, "atoms_within_3.6_Å_of_the_guest_xyz": "O 0.97 1.60 0.06; O 1.29 -1.40 -0.07; O -1.41 -0.73 -1.15; O -0.41 -0.29 1.90; W 0.53 -0.15 3.37; W 1.21 3.38 0.15"}, "highest_top": {"distance_from_the_lowest_site_Å": 3.9, "film's_bonds_changed_since_then": {"broken": {"W–O": 4}, "made": {"W–O": 4}}, "neighbours_Å": "O 1.85, O 1.90, O 2.05, O 2.36", "guest's_Bader_charge_e": 1.45, "cell's_moment_μB": 2.0, "guest's_Hirshfeld_moment_μB": 1.75, "lowest_empty_level": {"over_the_film's_valence_edge_eV": 2.05, "share_on_the_guest": 0.74}, "film's_strain_energy_eV": 1.89, "atoms_within_3.6_Å_of_the_guest_xyz": "O 0.38 -1.47 1.06; O -1.77 0.63 0.30; O -0.60 -0.94 -1.72; O 1.53 1.23 1.31"}, "hops": [{"top_eV": 1.22, "neighbours_at_the_top_Å": "O 1.85, O 1.87, O 1.89", "next_site_eV": 0.46, "neighbours_there_Å": "O 1.91, O 1.92, O 1.95, O 1.95", "guest_moves_Å": 1.4, "film's_largest_move_Å": 3.1, "lesser_sites_passed": 1}, {"top_eV": 1.2, "neighbours_at_the_top_Å": "O 1.98, O 1.99, O 2.00, O 2.11, O 2.39", "next_site_eV": 0.69, "neighbours_there_Å": "O 1.89, O 1.95, O 1.96, O 1.98", "guest_moves_Å": 0.2, "film's_largest_move_Å": 3.1}, {"top_eV": 1.14, "neighbours_at_the_top_Å": "O 1.94, O 1.96, O 1.96, O 2.17, O 2.35", "next_site_eV": 0.65, "neighbours_there_Å": "O 1.97, O 2.00, O 2.01, O 2.03, O 2.05", "guest_moves_Å": 1.9, "film's_largest_move_Å": 0.6}, {"top_eV": 1.48, "neighbours_at_the_top_Å": "O 1.88, O 1.89, O 1.95", "next_site_eV": 0.83, "neighbours_there_Å": "O 1.91, O 1.91, O 1.93, O 1.96", "guest_moves_Å": 3.1, "film's_largest_move_Å": 2.6, "lesser_sites_passed": 2}, {"neighbours_at_the_top_Å": "O 1.85, O 1.90, O 2.05, O 2.36", "next_site_eV": 0.43, "neighbours_there_Å": "O 1.94, O 1.94, O 1.96, O 2.00, O 2.02", "guest_moves_Å": 2.6, "film's_largest_move_Å": 1.7, "lesser_sites_passed": 2}, {"top_eV": 1.2, "neighbours_at_the_top_Å": "O 1.86, O 1.86, O 1.90", "next_site_eV": 0.16, "neighbours_there_Å": "O 1.91, O 1.91, O 1.92, O 1.95", "guest_moves_Å": 3.8, "film's_largest_move_Å": 1.6, "lesser_sites_passed": 2}], "film's_bonds_changed_at_the_end": {"broken": {"W–O": 4}, "made": {"W–O": 5}}, "lasting_change_in_the_film_eV": -0.77}}, "cell 2": {"search": "15 paths that a learned potential proposed, 517 pulls and 22 bands met 371 sites and 80 converged saddles, in 30,752 force calls, of which the last 4,148 gained little or nothing. It had gone on from a lower site that was found after it first ended.", "r²SCAN": {"lowest_site": {"film's_bonds_changed": {"broken": {"W–O": 10}, "made": {"W–O": 8}}, "neighbours_Å": "O 1.92, O 1.93, O 1.94, O 1.98", "guest's_Bader_charge_e": 1.45, "cell's_moment_μB": 2.0, "guest's_Hirshfeld_moment_μB": 1.73, "film's_strain_energy_eV": 1.02, "atoms_within_3.6_Å_of_the_guest_xyz": "O 1.26 -0.87 1.17; O -1.40 0.30 1.29; O 0.50 1.87 0.09; O -0.60 -1.69 -0.82; O 3.24 0.03 -0.96; W -0.93 -3.35 -0.34; W 1.62 -1.32 2.82; W -2.05 1.18 2.67"}, "highest_top": {"distance_from_the_lowest_site_Å": 10.4, "film's_bonds_changed_since_then": {"broken": {"W–O": 2}, "made": {"W–O": 2}}, "neighbours_Å": "O 1.96, O 1.99, O 2.01, O 2.11", "guest's_Bader_charge_e": 1.47, "cell's_moment_μB": 2.0, "guest's_Hirshfeld_moment_μB": 1.77, "highest_filled_level": {"over_the_film's_valence_edge_eV": -0.28, "share_on_the_guest": 0.44}, "lowest_empty_level": {"over_the_film's_valence_edge_eV": 2.02, "share_on_the_guest": 0.83}, "film's_strain_energy_eV": 2.73, "atoms_within_3.6_Å_of_the_guest_xyz": "O -1.40 0.84 1.07; O 1.67 -1.01 0.35; O -0.75 -1.85 -0.27; O 0.19 1.71 -1.23; O 1.75 1.79 2.03; O -2.72 0.90 -2.01; W -0.29 -3.55 -0.12"}, "hops": [{"top_eV": 1.59, "neighbours_at_the_top_Å": "O 1.93, O 1.94, O 1.94", "next_site_eV": 0.7, "neighbours_there_Å": "O 1.92, O 1.96, O 1.97, O 2.02", "guest_moves_Å": 4.0, "film's_largest_move_Å": 2.2, "lesser_sites_passed": 3}, {"top_eV": 1.08, "neighbours_at_the_top_Å": "O 1.89, O 1.91, O 1.96", "next_site_eV": 0.48, "neighbours_there_Å": "O 1.90, O 1.94, O 1.96, O 1.97", "guest_moves_Å": 1.3, "film's_largest_move_Å": 1.6, "lesser_sites_passed": 2}, {"top_eV": 1.65, "neighbours_at_the_top_Å": "O 1.88, O 1.96, O 1.99, O 2.12", "next_site_eV": 1.36, "neighbours_there_Å": "O 1.92, O 2.04, O 2.04, O 2.07, O 2.27", "guest_moves_Å": 3.3, "film's_largest_move_Å": 1.2, "lesser_sites_passed": 2}, {"top_eV": 1.61, "neighbours_at_the_top_Å": "O 1.85, O 1.90, O 1.93", "next_site_eV": 1.3, "neighbours_there_Å": "O 1.93, O 1.93, O 1.94, O 2.02", "guest_moves_Å": 1.5, "film's_largest_move_Å": 1.1}, {"top_eV": 1.53, "neighbours_at_the_top_Å": "O 1.90, O 1.96, O 1.98", "next_site_eV": 0.94, "neighbours_there_Å": "O 1.93, O 1.94, O 2.00, O 2.02", "guest_moves_Å": 1.6, "film's_largest_move_Å": 1.3, "lesser_sites_passed": 1}, {"top_eV": 1.93, "neighbours_at_the_top_Å": "O 1.96, O 1.99, O 2.01, O 2.11", "next_site_eV": 1.47, "neighbours_there_Å": "O 2.01, O 2.02, O 2.02, O 2.10, O 2.14", "guest_moves_Å": 2.1, "film's_largest_move_Å": 1.6, "lesser_sites_passed": 1}], "film's_bonds_changed_at_the_end": {"broken": {"W–O": 3}, "made": {"W–O": 2}}, "lasting_change_in_the_film_eV": -0.26}}}, "run_times": ["further relaxations at one charge, in r²SCAN at the searches' cutoff, in our DFT code, 2 runs (109 atoms): 271 to 307 s each on one H100.", "a stretch of the search for hops, in r²SCAN at the searches' cutoff, in our DFT code, 9 runs (109 atoms): 1,048 to 3,772 s each on one H100.", "relaxations of the film with the guest taken out, in r²SCAN at the searches' cutoff, in our DFT code, 4 runs (108 atoms): 368 to 860 s each on 4 vCPUs (AMD EPYC 9755).", "single points in r²SCAN, with the search for lower states, in our DFT code, 10 runs (108 to 109 atoms): 108 to 1,772 s each on 8 vCPUs (AMD EPYC 9755).", "searches for saddles and their ends with a learned potential, and not DFT, 6 runs (109 atoms): 255 to 496 s each on one shared H100.", "saddles from proposed paths, in r²SCAN at the searches' cutoff, in our DFT code, 3 runs (109 atoms): 245 to 948 s each on one H100.", "bands that could complete a lower chain, in r²SCAN at the searches' cutoff, in our DFT code, 5 runs (109 atoms): 122 to 269 s each on one H100.", "single points in r²SCAN, then r²SCAN+rVV10, then PBEsol, with the search for lower states, in our DFT code, 5 runs (109 atoms): 491 to 1,283 s each on 8 vCPUs (AMD EPYC 9755).", "single points in HSE06, then DD-PBE0, with the search for lower states, in our DFT code, 5 runs (109 atoms): 43 to 73 s each on one H100."]}